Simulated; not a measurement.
{"formula": "KV3O7", "space_group": "C2/m", "property": "band gap", "method": {"name": "HSE06, without phonons or spin–orbit coupling", "program": "dft", "known_error": "In our tests on seven magnetic oxides of Ti or V, HSE06's gap was 0.9 to 2.2 eV wider than the measured one."}, "notes": ["The least direct gap is taken within one spin.", "HSE06's band edges were sought on its k-mesh, at points where the ground state's bands lie at or near their edges, and where its own levels pointed to a narrower gap. So a place that symmetry doesn't fix is usually taken from those bands, and is only rough.", "HSE06 can hold up moments and open a false gap in a compound that is really a metal, as many with one d electron or a mixed valence are.", "Coordinates of k are in the reciprocal axes of the conventional cell.", "The remaining notes are on the crystal's structure and ground state.", "r²SCAN+U can choose the wrong magnetic order, or give one to a crystal that really has none.", "A U can give moments to a compound with one d electron that really has none, as it does the metal SrVO₃, and VO₂, whose ions really pair."], "caution": "The crystal's structure or ground state is in some doubt; see the notes after the results.", "structure": {"cell": {"a": 16.14, "b": 3.726, "c": 12.042, "beta": 127.96}, "sites": [["K", "4i", 0.1749, 0, 0.0857], ["V", "4i", 0.0608, 0, 0.6776], ["V", "4i", 0.2098, 0, 0.5563], ["V", "4i", 0.4475, 0, 0.7363], ["O", "4i", 0.066, 0, 0.3241], ["O", "4i", 0.1038, 0, 0.5763], ["O", "4i", 0.1678, 0, 0.8382], ["O", "4i", 0.2995, 0, 0.4947], ["O", "4i", 0.3178, 0, 0.7264], ["O", "4i", 0.4647, 0, 0.0947], ["O", "4i", 0.4729, 0, 0.3368]], "relaxed_in": "r²SCAN+U (U = 1 eV on V)", "starting_structure": "a calculated one from the Alexandria database"}, "values": {"band_gap_eV": 2.24, "gap_type": "indirect", "valence_top_at": "near k = (0.04, 0.47, 0.01)", "conduction_bottom_at": "near k = (1, 0.33, 0)", "least_direct_gap_eV": 2.3, "least_direct_gap_at": "near k = (0.04, 0.47, 0.01)", "sizes_of_the_largest_moments_within_atomic_spheres_μB": {"V": 0.72}}, "ground_state": {"method": "r²SCAN+U", "program": "dft", "energy_above_hull_meV_per_atom": 5, "band_gap_eV": 0.96, "magnetic_order": "ferromagnetic", "kind_of_order_is_decided_in_this_method": false}, "notes_on_the_results": {"notes": ["Both edges belong to the majority spin.", "The remaining notes are on the crystal's structure and ground state.", "The magnetic order is undecided, since the lowest states are too close to rank with confidence."]}, "run_times": {"this_property": ["HSE06 single point with band energies (22 atoms, 36 k-points, bands at 8 k-points, spin-polarised): 1.7 min on 16 vCPUs (AMD EPYC)."]}}